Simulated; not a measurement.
{"formula": "In(NO3)3", "space_group": "Cc", "property": "point defect", "of": {"defect": "Al on In's site"}, "method": {"name": "r²SCAN supercell at one k-point, searched from several starting structures in PBEsol, corrected for its size, and set against HSE06's band edges", "program": "VASP 6.6.1, with our DFT code for the band edges and the permittivity, and pydefect 0.10.1 for the correction"}, "notes": ["Charges from +2 to −2 were calculated, in a supercell of 104 atoms whose images lie 11.7 Å apart. There, at one mean-value k-point, away from Γ, VASP relaxed 17 defect structures with PBEsol, and then, with r²SCAN, the best at each charge that the defect held. A relaxation stops, often at its first step in the second functional, once it is predicted to gain under 4 meV more in the first or 8 meV in the second, and that gain is counted. One that runs out of steps may have up to 50 meV left. The size correction (after Kumagai and Oba) uses a static permittivity of 4.3 to 5.6 by axis.", "An electron that might trap itself beside it wasn't sought. Only the nearest neighbours are listed, so longer bonds may be left out.", "The remaining notes are on the crystal's structure and ground state.", "The gap in r²SCAN is typically 20 to 30% too narrow, by our tests."], "caution": "Some of these results are doubtful; see the notes after them.", "structure": {"cell": {"a": 13.713, "b": 7.641, "c": 8.842, "beta": 122.23}, "sites": [["In", "4a", 0, 0.2292, 0], ["N", "4a", 0.0294, 0.4918, 0.7616], ["N", "4a", 0.2309, 0.162, 0.1845], ["N", "4a", 0.4321, 0.4388, 0.6996], ["O", "4a", 0.0424, 0.3321, 0.8116], ["O", "4a", 0.0559, 0.3864, 0.3635], ["O", "4a", 0.1615, 0.0593, 0.0649], ["O", "4a", 0.1908, 0.2958, 0.2156], ["O", "4a", 0.3361, 0.1312, 0.2678], ["O", "4a", 0.3648, 0.3312, 0.5858], ["O", "4a", 0.4074, 0.5103, 0.8023], ["O", "4a", 0.4879, 0.0118, 0.5952], ["O", "4a", 0.5246, 0.4723, 0.7075]], "relaxed_in": "r²SCAN", "starting_structure": "a calculated one from the Alexandria database"}, "values": {"stable_charges": null, "transition_levels": null, "formation_energy_with_fermi_level_at_valence_band_top_eV": null, "formation_energy_with_fermi_level_in_mid_gap_eV": null}, "ground_state": {"method": "r²SCAN", "program": "our DFT code", "energy_above_hull_meV_per_atom": 0, "magnetic_order": "none"}, "notes_on_the_results": {"notes": ["The band edges are HSE06's, by our DFT code, 5.3 eV apart. Aligned by the mean electrostatic potential, HSE06's valence-band top lies 0.97 eV below r²SCAN's, and its conduction-band bottom 0.54 eV above r²SCAN's, whose gap is 3.79 eV with the supercell's settings. Unless it is said below, a deep level stays put while those edges move, so its depth changes by that edge's shift.", "The defect's levels aren't settled, since at a charge of +2 a run didn't finish or didn't settle, and at a charge of −2 the whole cell rearranged. Started from the same rearrangement, the perfect supercell gains nothing that matters in PBEsol, so the rearrangement is the defect's own, and reaches too far for this cell.", "The study goes on without counting those runs of the defect, so none of the numbers below is settled. That leaves no calculated state at a charge of −2, though one there may be stable. It may lie far lower, so any formation energy below may be far too high, and any charge beyond those that were calculated is a guess. As the Fermi level rises through the gap, the defect's charge goes from +1 to 0. (+1/0) lies 1.42 eV above the valence-band top and 3.88 eV below the conduction-band bottom: its hole traps itself on and around one O (one with 1 N neighbour). That comes from the closed shell's own orbital, counted from the band edge, which avoids the self-interaction that spreads such a carrier. This level moves with that edge, so HSE06's shift is no part of its depth. This study doesn't try the perfect crystal, which may trap a hole as deeply by itself.", "At a charge of 0, it has 6 O at 1.87 to 1.92 Å, where In had 8 O at 2.18 to 2.39 Å (of which 2 O are now 3.15 to 3.23 Å away), and 6 O atoms have moved 0.9 to 1.1 Å off their sites. At a charge of +1 the defect has the trapped hole. 54% of its orbital is on one O, with 45% in all on two more O nearby. The first O's bond to N, of 1.22 Å, lengthens by 0.03 Å. Farther out, three O at 5.18 to 5.61 Å move most, by 0.70 to 0.84 Å.", "Formation energy, not settled: 0.59 eV with the Fermi level in mid-gap (−0.83 eV at the valence-band top and 0.59 eV at the conduction-band bottom), with chemical potentials, counted from the elements at 0 K, of −8.27 eV for Al and −4.63 eV for In, in equilibrium with solid In₂O₃ from the Materials Project and solid Al₂O₃ from the Materials Project. By these energies the crystal can't form from N₂ and O₂ at 1000 K and 1 bar (−1.03 eV for N and −1.10 eV for O), so the growth that needs the least of those gases is taken, whether or not it is the best. Where the energy is below zero, the defect would form until it had moved the Fermi level.", "At a charge of +1 the defect can capture an electron from the conduction-band bottom, which frees 3.88 eV. Its luminescence isn't settled, since its levels aren't, so these numbers are only for information. The atoms then move, by 11.1 amu^½ Å in mass-weighted distance, and give 1.61 eV to phonons, so the emission peaks at 2.26 eV. Of that relaxation, 0.34 eV is the correction for the cell's size, mostly for the ions' polarisation beyond it. The motion and its forces are only those within the cell. By the forces that set off that motion, the phonons' mean energy is 77 meV, and so the Huang–Rhys factor is 21. That makes the band 0.83 eV wide at half its height in the cold, and 0.87 eV at 300 K. The two states' parabolas cross 0.79 eV up, which is the classical barrier to capture without light. Any error in HSE06's gap passes into these energies.", "At a charge of +2 and −2 at least one starting structure didn't settle, or rearranged the whole cell, and is left out.", "These further numbers aren't settled. A state at a charge of −2 isn't counted, since the whole cell rearranged. If it is counted, then by r²SCAN's own states, at +2, +1, 0 and −2, without the trapped one, (0/−2) lies 0.91 eV below the conduction-band bottom.", "The remaining notes are on the crystal's structure and ground state.", "The crystal's relaxation moved far from the starting structure."], "on_the_method": {"known_error": "This sort of defect wasn't checked systematically, but donors' levels deeper than 0.1 eV were 0.4 eV from measured ones on average, and anion vacancies' 0.6 eV; formation energies were 0.5 eV off for Schottky and Frenkel pairs, nearly all in halides, and a like calculation of neutral oxygen vacancies was 0.8 eV off."}}, "run_times": {"this_property": ["Our DFT code, r²SCAN single point (26 atoms, 3×3×3 k-mesh): 17 s on 4 vCPUs (AMD EPYC).", "Our DFT code, HSE06 single point with band energies (26 atoms, 16 k-points, bands at 1 k-point): 93 s on 16 vCPUs (AMD EPYC).", "Our DFT code, r²SCAN single point with band energies (26 atoms, 60 k-points, bands at 4 k-points): 12 s on 16 vCPUs (AMD EPYC).", "Our DFT code, r²SCAN DFPT Γ-point phonons, permittivity and Born charges with their ground state (26 atoms, 3×3×3 k-mesh, further k-points of its own for the field's response): 82 s on 16 vCPUs (AMD EPYC).", "pydefect, finite-size charge corrections, 24 runs: 2 to 8 s each on 4 vCPUs, summing to 73 s.", "Its runs, timed or not, include those on the perfect crystal, and any on an element, but not those behind its hull of competing phases."]}}